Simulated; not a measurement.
{"formula": "Ag2As3", "space_group": "C2/m", "property": "Seebeck coefficient against doping and temperature", "of": {"carriers": "electrons"}, "method": {"name": "Boltzmann equation at a constant relaxation time, on r²SCAN's bands with spin–orbit coupling", "program": "The DFT code and BoltzTraP2 26.3.1", "known_error": "In our tests on 18 doped crystals with gaps under 1 eV in r²SCAN, it missed 76 measured coefficients by 24 μV/K in the median, and nine in ten by under 100."}, "notes": ["BoltzTraP2 interpolated the bands from 541 k-points that symmetry leaves distinct, and misses further points near the edges by about 2 meV.", "The undoped values hang on the gap, and the coefficient above all on the assumption that electrons and holes have the same relaxation time. At 300 K they hold only for a perfect crystal, since a real one's defects can outnumber so few carriers.", "Each mass is that of one parabolic band with as many electrons and the same conductivity or Seebeck coefficient. Those are of the electrons alone, and count the undoped crystal's own among them.", "The values without an axis are for grains of all orientations side by side. In so low a symmetry the axes are the conductivity's principal ones, which are found anew at each doping and temperature.", "While one sign of carrier conducts, the coefficient depends on how the relaxation time changes with energy, and not on its length. The second set of values has scattering in proportion to the density of states, which in doped crystals missed measurements by more, nearly always falling short, and sometimes had the wrong sign.", "Doping only moves the Fermi level in the static crystal's bands, which is crude at 10²¹ per cm³. Phonon drag and polarons are left out, and whether the crystal can be so doped or so heated isn't calculated."], "caution": "Some of these results are doubtful; see the notes after them.", "structure": {"cell": {"a": 6.261, "b": 15.737, "c": 5.025, "beta": 111.74}, "sites": [["Ag", "4e", 0.25, 0.25, 0], ["Ag", "4h", 0, 0.0974, 0.5], ["As", "4i", 0.3016, 0, 0.9992], ["As", "8j", 0.187, 0.3772, 0.6903]], "relaxed_in": "r²SCAN", "starting_structure": "a calculated one from the Alexandria database"}, "values": {"net_doping_per_cm3": [1e+18, 1e+19, 1e+20, 1e+21], "seebeck_coefficient_microvolt_per_K": {"300 K": [-459, -264, -95, -24], "600 K": [-266, -337, -171, -48], "900 K": [-153, -219, -216, -71]}, "seebeck_coefficient_with_scattering_by_density_of_states_microvolt_per_K": {"300 K": [-422, -230, -61, -9], "600 K": [-377, -296, -115, -16], "900 K": [-261, -261, -156, -25]}, "seebeck_coefficient_by_axis_microvolt_per_K": {"best conducting": {"300 K": [-462, -267, -101, -24], "600 K": [-254, -344, -181, -47], "900 K": [-154, -223, -224, -69]}, "second": {"300 K": [-454, -258, -83, -17], "600 K": [-346, -323, -146, -36], "900 K": [-209, -244, -187, -57]}, "third": {"300 K": [-468, -275, -114, -31], "600 K": [-82, -350, -206, -65], "900 K": [-32, -141, -252, -96]}}, "conductivity_over_relaxation_time_1e18_per_ohm_m_s": {"300 K": [0.1, 1.0, 9.8, 78], "600 K": [0.29, 1.0, 9.5, 75], "900 K": [1.7, 2.1, 9.2, 70]}, "conductivity_over_relaxation_time_by_axis_1e18_per_ohm_m_s": {"best conducting": {"300 K": [0.15, 1.5, 15, 140], "600 K": [0.46, 1.6, 15, 130], "900 K": [2.8, 3.4, 15, 120]}, "second": {"300 K": [0.13, 1.3, 12, 52], "600 K": [0.31, 1.2, 10, 50], "900 K": [1.6, 2.0, 9.0, 48]}, "third": {"300 K": [0.025, 0.25, 2.7, 41], "600 K": [0.11, 0.3, 3.1, 40], "900 K": [0.77, 0.85, 3.4, 38]}}, "undoped_seebeck_coefficient_microvolt_per_K": {"300 K": -321, "600 K": -183, "900 K": -143}, "undoped_seebeck_coefficient_with_scattering_by_density_of_states_microvolt_per_K": {"300 K": -680, "600 K": -370, "900 K": -260}, "undoped_seebeck_coefficient_by_axis_microvolt_per_K": {"best conducting": {"300 K": -254, "600 K": -165, "900 K": -144}, "second": {"300 K": -579, "600 K": -305, "900 K": -203}, "third": {"300 K": 146, "600 K": 46, "900 K": -17}}, "undoped_conductivity_over_relaxation_time_1e18_per_ohm_m_s": {"300 K": 0.0016, "600 K": 0.25, "900 K": 1.7}, "undoped_conductivity_over_relaxation_time_by_axis_1e18_per_ohm_m_s": {"best conducting": {"300 K": 0.0025, "600 K": 0.4, "900 K": 2.8}, "second": {"300 K": 0.0017, "600 K": 0.26, "900 K": 1.6}, "third": {"300 K": 0.0006, "600 K": 0.1, "900 K": 0.77}}, "undoped_carriers_of_each_sign_per_cm3": {"300 K": 1.1e+16, "600 K": 1.9e+18, "900 K": 1.3e+19}, "fermi_level_above_the_conduction_band_bottom_eV": {"300 K": [-0.08, -0.01, 0.09, 0.38], "600 K": [-0.16, -0.08, 0.07, 0.37], "900 K": [-0.15, -0.12, 0.03, 0.36]}, "conductivity_mass_in_electron_masses": {"300 K": [0.27, 0.27, 0.29, 0.36], "600 K": [0.29, 0.29, 0.3, 0.38], "900 K": [0.31, 0.31, 0.31, 0.4]}, "seebeck_mass_in_electron_masses": {"300 K": [0.77, 0.76, 0.73, 0.79], "600 K": [0.77, 0.77, 0.8, 0.8], "900 K": [0.81, 0.81, 0.83, 0.81]}, "highest_power_factor_over_relaxation_time_1e10_W_per_m_K2_s": {"300 K": 9.8, "600 K": 31, "900 K": 52}, "doping_at_that_power_factor_per_cm3": {"300 K": 4e+20, "600 K": 3e+20, "900 K": 3e+20}, "seebeck_coefficient_at_that_power_factor_microvolt_per_K": {"300 K": -54, "600 K": -110, "900 K": -140}, "with_a_coefficient_of_at_least_100_microvolt_per_K": {"highest_power_factor_over_relaxation_time_1e10_W_per_m_K2_s": {"300 K": 9.5}, "doping_at_that_power_factor_per_cm3": {"300 K": 4e+19}, "seebeck_coefficient_at_that_power_factor_microvolt_per_K": {"300 K": -145}}, "gap_of_these_bands_eV": 0.43}, "ground_state": {"method": "r²SCAN", "program": "dft", "energy_above_hull_meV_per_atom": 56, "magnetic_order": "none"}, "notes_on_the_results": {"notes": ["The undoped crystal's own electrons and holes change the coefficient by 10 μV/K or more up to 10¹⁹ per cm³ at 600 K and up to 10¹⁹ at 900 K, and the second set's often at heavier doping and lower temperature too. Those values hang on the gap, and on giving electrons and holes the same relaxation time. r²SCAN usually makes a gap too narrow. HSE06 gives these bands a gap of 0.75 eV.", "The bands have a gap of 0.43 eV, against a gap of 0.44 eV without spin–orbit coupling.", "Within 0.3 eV of their bottom, the conduction bands have minima at a point near k = (0.35, 0.68, 0.19) (4 valleys), at the zone-boundary point k = (0, 0, 0.5) (one valley, 0.13 eV higher) and at a point near k = (0.19, 0, −0.35) (2 valleys, 0.22 eV higher). Here k is in the reciprocal axes of the conventional cell. Valleys with a barrier of under 15 meV between them count as one.", "The highest power factor is sought among the dopings of 10¹⁷ to 10²¹ per cm³ that give the coefficient the carriers' own sign, and leave the Fermi level within 0.5 eV of the gap. At 300 K its coefficient is under 100 μV/K in size, so the carriers' own conduction of heat would leave a poor thermoelectric.", "The remaining notes are on the crystal's structure and ground state.", "In r²SCAN, a gap as narrow as this crystal's is often half the real one, or less."]}, "run_times": {"this_property": ["r²SCAN+SOC single point with band energies, 6 runs (10 atoms, 80 k-points): from 12 s (bands at 54 k-points) to 91 s (bands at 131 k-points) on 16 vCPUs, summing to 5.2 min.", "BoltzTraP2, band interpolation and Boltzmann transport (10 atoms, 7 bands, 541 irreducible k-points): 14 s on 4 vCPUs (AMD EPYC).", "BoltzTraP2, band interpolation and search for valleys (10 atoms, 7 bands, 541 irreducible k-points): 12 s on 4 vCPUs (AMD EPYC).", "Together these used 84 vCPU-minutes."]}}